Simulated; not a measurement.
{"formula": "Ba2Fe2Ti4O13", "space_group": "C2/m", "property": "electronic permittivity and Born charges", "method": {"name": "HSE06 perturbation theory, with the ions held, on the structure from r²SCAN+U (U = 2.5 eV on Fe and 1.4 eV on Ti), in its magnetic order and averaged over that order's domains", "program": "dft", "known_error": "In our tests of HSE06 on 15 magnetic insulators, beside four in which it gave no value or didn't finish, the electronic permittivity was typically 6% from the measured one, and no crystal's mean error was much over 10%, except in two compounds of Eu, whose values were 20 and 51% too high."}, "notes": ["The indices and the reflectance, at normal incidence, hold well below the gap and above the vibrations, and the polarisability is by Clausius and Mossotti's relation. A single permittivity is a mean over directions, and the single index and the reflectance follow from the mean electronic permittivity. The principal indices are listed lowest first, and the birefringence is their spread.", "Tensors have x along a and y in the plane of a and b, and a Born tensor is that of the atom at its site's listed position, with a row for each direction of the field. An element's sites are numbered in the structure's order.", "The structure's stability wasn't tested in HSE06.", "The remaining notes are on the crystal's structure and ground state.", "In our tests on oxides, the gap in r²SCAN with a U missed measured ones by 0.5 eV on average, and was about as often too wide as too narrow.", "r²SCAN+U can choose the wrong magnetic order, or give one to a crystal that really has none."], "structure": {"cell": {"a": 15.257, "b": 3.893, "c": 9.161, "beta": 98.69}, "sites": [["Ba", "4i", 0.4499, 0, 0.2314], ["Fe", "4i", 0.2408, 0, 0.7673], ["Ti", "4i", 0.1212, 0, 0.0898], ["Ti", "4i", 0.168, 0, 0.4378], ["O", "2a", 0, 0, 0], ["O", "4i", 0.0708, 0, 0.299], ["O", "4i", 0.1286, 0, 0.6148], ["O", "4i", 0.1642, 0, 0.9151], ["O", "4i", 0.2354, 0, 0.2404], ["O", "4i", 0.2992, 0, 0.569], ["O", "4i", 0.3683, 0, 0.8874]], "relaxed_in": "r²SCAN+U (U = 2.5 eV on Fe and 1.4 eV on Ti)", "starting_structure": "a calculated one from the Alexandria database"}, "values": {"electronic_permittivity": 4.69, "refractive_index": 2.16, "principal_refractive_indices": [2.084, 2.186, 2.222], "birefringence": 0.138, "reflectance_below_the_gap": 0.135, "electronic_polarisability_Å3_per_formula_unit": 35.4, "electronic_permittivity_tensor": [[4.35, 0, 0.04], [0, 4.78, 0], [0.04, 0, 4.93]], "born_charges_e": [{"site": "Ba", "mean": 2.92, "tensor": [[3.31, 0, -0.05], [0, 3.0, 0], [0.05, 0, 2.47]]}, {"site": "Fe", "mean": 3.85, "tensor": [[3.6, 0, -0.53], [0, 3.81, 0], [0.01, 0, 4.14]]}, {"site": "Ti1", "mean": 5.95, "tensor": [[5.4, 0, 0.51], [0, 6.37, 0], [-0.22, 0, 6.08]]}, {"site": "Ti2", "mean": 4.85, "tensor": [[3.26, 0, 0.5], [0, 4.86, 0], [0.43, 0, 6.43]]}, {"site": "O1", "mean": -3.08, "tensor": [[-5.44, 0, -1.89], [0, -1.58, 0], [-1.21, 0, -2.23]]}, {"site": "O2", "mean": -2.63, "tensor": [[-2.66, 0, -0.97], [0, -1.64, 0], [-1.08, 0, -3.58]]}, {"site": "O3", "mean": -2.52, "tensor": [[-1.94, 0, 0.6], [0, -1.46, 0], [0.63, 0, -4.15]]}, {"site": "O4", "mean": -2.78, "tensor": [[-2.75, 0, 1.71], [0, -1.56, 0], [1.66, 0, -4.03]]}, {"site": "O5", "mean": -2.6, "tensor": [[-1.96, 0, -0.24], [0, -3.41, 0], [-0.27, 0, -2.44]]}, {"site": "O6", "mean": -2.58, "tensor": [[-1.65, 0, -0.08], [0, -4.05, 0], [-0.14, 0, -2.05]]}, {"site": "O7", "mean": -2.92, "tensor": [[-1.89, 0, -0.5], [0, -5.13, 0], [-0.47, 0, -1.74]]}]}, "ground_state": {"method": "r²SCAN+U", "program": "dft", "energy_above_hull_meV_per_atom": 7, "magnetic_order": "antiferromagnetic"}, "run_times": {"this_property": ["HSE06 single point (42 atoms, 8 k-points, spin-polarised): 75 s on 16 vCPUs (AMD EPYC).", "HSE06 DFPT permittivity and Born charges with their ground state (42 atoms, 8 k-points, further k-points of its own for the field's response, spin-polarised): 11 min on 32 vCPUs (AMD EPYC).", "Together these used 6.2 vCPU-hours."]}}